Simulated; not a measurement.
{"formula": "Gd2O2(CO3)", "space_group": "Cmcm", "property": "Mössbauer parameters", "of": {"nucleus": "155Gd"}, "method": {"name": "r²SCAN", "program": "dft", "known_error": "In our tests its isomer shifts missed 17 measured ones by 0.02 mm/s on average, of a range of 0.7."}, "notes": ["The parameters are for atoms at rest. Velocities are for the γ ray of 86.5 keV. The coupling is eQVzz, for the ground level's tabulated quadrupole moment Q of +1270 mb (Stone, IAEA, INDC(NDS)-0833, 2021).", "The isomer shift is against a source in SmPd₃, from the density at the nucleus by a straight line that is fitted to the measured shifts of 17 sites. Thirteen of those sites are in closely related silicides, and none is in an oxide. In our tests on three metals, Vzz was 0.4 to 1.6 times the measured one.", "Spin–orbit coupling is left out, which can move the gradients at and beside Gd. In our tests it moved some heavy elements' by next to nothing, and Bi's in Bi₂Se₃ by over half.", "The gradients are those of the magnetic state, whose order, uneven filling of the orbitals or slight distortion can give a site a gradient or an asymmetry that the structure's symmetry forbids.", "The remaining notes are on the crystal's structure and ground state.", "The gap in r²SCAN is typically 20 to 30% too narrow, by our tests.", "r²SCAN can choose the wrong magnetic order, or give one to a crystal that really has none."], "structure": {"cell": {"a": 3.826, "b": 6.915, "c": 15.305}, "sites": [["Gd", "8f", 0, 0.1651, 0.0939], ["C", "4c", 0, 0.428, 0.25], ["O", "4c", 0, 0.2444, 0.25], ["O", "8f", 0, 0.1638, 0.5574], ["O", "8f", 0, 0.4843, 0.6757]], "relaxed_in": "r²SCAN", "starting_structure": "a calculated one, made by putting other elements into a structure from the Materials Project or the Crystallography Open Database and relaxing it with the learned potential PET-OMat"}, "values": {"sites": {"Gd": {"isomer_shift_mm_per_s": 0.56, "quadrupole_coupling_mm_per_s": -2.95, "Vzz_1e21_V_per_m2": -6.7, "asymmetry": 0.45, "Vzz_axis": "along c (towards a neighbouring O)"}}}, "ground_state": {"method": "r²SCAN", "program": "dft", "energy_above_hull_meV_per_atom": 0, "magnetic_order": "antiferromagnetic"}, "notes_on_the_results": {"notes": ["No hyperfine field is given, since in our tests at Eu and Gd its contact part was 3 to 8 times the whole measured field."]}, "run_times": {"this_property": ["r²SCAN single point with electric field gradients (16 atoms, 200 k-points, spin-polarised): 74 s on 16 vCPUs (Intel Xeon)."]}}